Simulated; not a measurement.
{"formula": "Y3Mg3Rh2Pt", "space_group": "P-62m", "property": "orbital make-up of the electronic states", "method": {"name": "r²SCAN, with Löwdin's projections of the states", "program": "our DFT code", "known_error": "In our tests on 61 crystals, our DFT code and VASP agreed within 0.05 eV on a centre and 1 point on a share nine times in ten, but another choice of orbitals often changes a share by 10 to 60% of itself, and typically moves a centre by 0.1 eV, or by 0.3 for an early metal's d and 0.7 for a metal's p."}, "notes": ["Our DFT code projects the states on free atoms' orbitals, made orthogonal by Löwdin's method, and our own script averages over energy, so counts and shares are approximate.", "A shell's centre is the mean energy of the middle 80% of its filled states, over all its element's atoms, and its marks are the means around their 10% and 90% points. Its count includes its share of the bonds, so a formally empty shell has one too.", "Energies are from the Fermi level, and states are counted down to −12 eV, or −17 for Y 4d. A shell may have gaps between its marks, so its centre is a mean and needn't be a level. Weight in a distant band can pull a mark far out, and the centre too.", "Densities of states are of both spins, and are converged to about 5%, except beside narrow peaks and in dips. Those at the Fermi level are averaged over about 0.1 eV, so beside a steep edge they take in its tail.", "The rest of the states lies in shells that aren't named, such as most elements' outer s, or in no orbital, as between the atoms. Most metals' empty p shells aren't projected on, so their neighbours' counts and shares take in part of that weight.", "The d shell of Y is wide enough to take in part of the neighbours' states, so its weight in the filled states and at the Fermi level can be too high.", "These states are calculated without spin–orbit coupling, which would split Pt 5d."], "values": {"filled_shells": {"Y 4d": {"electrons_per_atom": 2.1, "centre_eV": -2.26, "lower_mark_eV": -4.1, "upper_mark_eV": -0.4}, "Rh 4d": {"electrons_per_atom": 8.6, "centre_eV": -2.31, "lower_mark_eV": -3.0, "upper_mark_eV": -1.5}, "Pt 5d": {"electrons_per_atom": 9.3, "centre_eV": -3.66, "lower_mark_eV": -4.4, "upper_mark_eV": -2.7}}, "states_at_the_fermi_level_per_eV_per_atom": 0.65, "mean_states_per_eV_per_atom_in_ranges_from_the_fermi_level": {"−1.5 to 0 eV": 0.42, "−0.3 to 0 eV": 0.53, "0 to 0.3 eV": 0.61, "0 to 1.5 eV": 0.68}, "shares_at_the_fermi_level_percent": {"Y 4d": 48, "Rh 4d": 13, "Pt 5d": 2, "the rest": 37}, "states_at_the_fermi_level_per_eV_per_atom_of_its_element": {"Y 4d": 0.94, "Rh 4d": 0.38, "Pt 5d": 0.14}}, "structure": {"cell": {"a": 7.31, "c": 4.04}, "sites": [["Y", "3f", 0.4125, 0, 0], ["Mg", "3g", 0.7546, 0, 0.5], ["Rh", "2d", "1/3", "2/3", 0.5], ["Pt", "1a", 0, 0, 0]], "relaxed_in": "r²SCAN", "starting_structure": "a calculated one from the Open Quantum Materials Database"}, "ground_state": {"method": "r²SCAN", "program": "our DFT code", "energy_above_hull_meV_per_atom": 8, "magnetic_order": "none"}, "notes_on_the_results": {"notes": ["Within 1.5 eV of the Fermi level the density of states, per eV and atom and averaged over about 0.1 eV, is highest (0.82) at +1.05 eV. Within 1.5 eV of the Fermi level it is lowest (0.18) at −1.30 eV."]}, "run_times": {"this_property": ["Our DFT code, r²SCAN single point with density of states (9 atoms, 324 k-points, 1,936-point k-mesh for the density of states): 23 s on 16 vCPUs (AMD EPYC)."]}}